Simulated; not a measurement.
{"formula": "Y4RuSn", "space_group": "C2/c", "property": "Mössbauer parameters", "of": {"nucleus": "99Ru"}, "method": {"name": "r²SCAN", "program": "dft", "known_error": "In our tests its isomer shifts missed 11 measured ones by 0.06 mm/s on average, of a range of 1.9."}, "notes": ["The parameters are for atoms at rest. Velocities are for the γ ray of 89.4 keV. The coupling is eQVzz, for the excited level's tabulated quadrupole moment Q of +231 mb (Stone, IAEA, INDC(NDS)-0833, 2021).", "The hyperfine field rests on the calculated magnetic order, leaves out its orbital and dipolar parts, which can be as large, and isn't given as a value. In our tests on two oxides, with parallel spins, it was 0.9 and 2.9 times the measured one.", "The isomer shift is against Ru metal, from the density at the nucleus by a straight line that is fitted to the measured shifts of 11 sites. Four of those are complex ions, which we calculated in salts of our own choice. We haven't compared this nucleus's calculated couplings with measured ones.", "Spin–orbit coupling is left out, which can move the gradients at and beside Sn. In our tests it moved some heavy elements' by next to nothing, and Bi's in Bi₂Se₃ by over half.", "The gradients are those of the magnetic state, whose order, uneven filling of the orbitals or slight distortion can give a site a gradient or an asymmetry that the structure's symmetry forbids."], "caution": "The crystal's structure or ground state is in some doubt; see the notes after the results.", "values": {"sites": {"Ru": {"isomer_shift_mm_per_s": 0.17, "quadrupole_coupling_mm_per_s": -0.94, "Vzz_1e21_V_per_m2": -12.1, "asymmetry": 0.25, "Vzz_axis": "towards a neighbouring Ru", "contact_hyperfine_field_T": null}}}, "structure": {"cell": {"a": 9.002, "b": 13.468, "c": 6.214, "beta": 116.83}, "sites": [["Y", "8f", 0.112, 0.1705, 0.0724], ["Y", "8f", 0.2196, 0.4323, 0.3285], ["Ru", "4e", 0, 1.0001, 0.25], ["Sn", "4e", 0, 0.6296, 0.25]], "relaxed_in": "r²SCAN", "starting_structure": "a calculated one from the Alexandria database"}, "ground_state": {"method": "r²SCAN", "program": "dft", "energy_above_hull_meV_per_atom": 58, "magnetic_order": "ferromagnetic", "kind_of_order_is_decided_in_this_method": false}, "notes_on_the_results": {"notes": ["At Ru the calculation gives a contact hyperfine field of −0.1 T, counted as positive along the crystal's net spin moment.", "By Löwdin's projections, Ru's d orbitals hold 7.52 electrons, and dxy + dx²−y² − (dxz + dyz)/2 − dz² is +0.06, with z along the axis of Vzz. These counts move charge from anions to cations, so they compare only between sites with like neighbours, and to about 0.03 electron. A positive imbalance makes Vzz more positive, but uneven p orbitals, which aren't counted, often outweigh it.", "The remaining notes are on the crystal's structure and ground state.", "DFT often gives a metal weak moments that the real one lacks, so this one's may not be real."]}, "run_times": {"this_property": ["r²SCAN single point with electric field gradients, 2 runs (12 atoms, spin-polarised): 59 s (288 k-points) and 2.2 min (576 k-points) on 16 vCPUs (AMD EPYC).", "r²SCAN single point (12 atoms, 288 k-points, spin-polarised): 84 s on 16 vCPUs (AMD EPYC).", "Together these used 74 vCPU-minutes."]}}